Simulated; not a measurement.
{"series": "ZnO with 12 X on cation sites, in a cell of 48 formula units, as a film at -3% strain", "what_changes": "the element X", "about": "These values are gathered from the members' own records, and the series may have further members that aren't given here. A pair of members is compared in the methods that have both. The methods disagree on it if two put it in opposite orders, each by more than any stated margin, and it's otherwise too close to tell if one is within that margin. Signs are counted likewise. A percentage is null where the mean size is within the margin. Agreement between methods doesn't show that they're right.", "quantities": [{"quantity": "the wurtzite phase's gap, in eV", "methods_and_checks": ["DFT, from structures that the learned potential PET-MAD proposed. Each semilocal functional has its own relaxations, and any other method is a single point on those of r²SCAN+rVV10. A film is a bulk cell, strained from its own composition's stress-free wurtzite phase. The gap counts a defect's level. The nearest checks against measurements follow. The HSE06 gap, against AlScN, AlBN, AlYN and ZnMgO films: 12% off on 13 values (mark 10%); the changes are 39% off; 7 of 8 go the right way. This missed our marks."], "members": [{"member": "Be", "r²SCAN+rVV10": 2.06, "r²SCAN": 2.09, "PBEsol": 1.53, "LDA": 1.67, "HSE06": 3.39}, {"member": "Ca", "r²SCAN+rVV10": 1.86, "r²SCAN": 1.9, "PBEsol": 1.4, "LDA": 1.48, "HSE06": 3.16}, {"member": "Cd", "r²SCAN+rVV10": 0.7, "r²SCAN": 0.75, "PBEsol": 0.25, "LDA": 0.3, "HSE06": 1.94}], "agreement": {"margin": 0.03, "all methods": {"on_each_member's_sign": {"agree": 3, "disagree": 0}, "on_each_pair's_order": {"agree": 3, "disagree": 0}}, "r²SCAN against r²SCAN+rVV10": {"on_each_member's_sign": {"agree": 3, "disagree": 0}, "on_each_pair's_order": {"agree": 3, "disagree": 0}, "mean_difference": 0.04, "mean_absolute_difference_as_percent_of_the_mean_size": 2.6, "mean_absolute_difference_in_changes_between_members_as_percent_of_their_mean_size": 1.5}, "PBEsol against r²SCAN+rVV10": {"on_each_member's_sign": {"agree": 3, "disagree": 0}, "on_each_pair's_order": {"agree": 3, "disagree": 0}, "mean_difference": -0.48, "mean_absolute_difference_as_percent_of_the_mean_size": 31.2, "mean_absolute_difference_in_changes_between_members_as_percent_of_their_mean_size": 5.9}, "LDA against r²SCAN+rVV10": {"on_each_member's_sign": {"agree": 3, "disagree": 0}, "on_each_pair's_order": {"agree": 3, "disagree": 0}, "mean_difference": -0.39, "mean_absolute_difference_as_percent_of_the_mean_size": 25.3, "mean_absolute_difference_in_changes_between_members_as_percent_of_their_mean_size": 1.5}, "HSE06 against r²SCAN+rVV10": {"on_each_member's_sign": {"agree": 3, "disagree": 0}, "on_each_pair's_order": {"agree": 3, "disagree": 0}, "mean_difference": 1.29, "mean_absolute_difference_as_percent_of_the_mean_size": 83.8, "mean_absolute_difference_in_changes_between_members_as_percent_of_their_mean_size": 6.6}}}, {"quantity": "the barrier to uniform reversal by the layered hexagonal structure, in meV per formula unit", "methods_and_checks": ["DFT, from structures that the learned potential PET-MAD proposed. Each semilocal functional has its own relaxations, and any other method is a single point on those of r²SCAN+rVV10. A film is a bulk cell, strained from its own composition's stress-free wurtzite phase. A barrier is its top over the starting state, so it leaves out the larger climb from any lower structure on the way. Barriers have no measured values. The nearest checks against measurements follow, for r²SCAN+rVV10. The steepest slope of a uniform reversal's energy against its polarisation, in stress-free cells, against alloy films' coercive fields: 4.0 times as large on 9 values (mark 50%). This missed our marks. In clamped AlScN it's 6 times. Films switch by nuclei and moving walls. That slope's relative changes, against those of coercive fields: the changes are 39% off; 12 of 14 go the right way. This met our marks."], "members": [{"member": "Be", "note": "Its own record lists a doubt. In LDA the band by the layered hexagonal structure settled on another way than in r²SCAN+rVV10, so its top (326.0 meV per formula unit) isn't counted as this route's barrier. In r²SCAN+rVV10 the band by the layered hexagonal structure turns sharply at its highest image, which thus wasn't climbing when the band ended. So that barrier is only that image's height, and may be no saddle's.", "r²SCAN+rVV10": 309.0, "r²SCAN": 286.4, "PBEsol": 289.5, "HSE06": 271.4}, {"member": "Ca", "r²SCAN+rVV10": 276.2, "r²SCAN": 267.9, "PBEsol": 260.8, "LDA": 285.2, "HSE06": 286.7}, {"member": "Cd", "r²SCAN+rVV10": 351.0, "r²SCAN": 336.2, "PBEsol": 322.8, "LDA": 353.8, "HSE06": 355.8}], "agreement": {"margin": 2.0, "all methods": {"on_each_member's_sign": {"agree": 3, "disagree": 0}, "on_each_pair's_order": {"agree": 2, "disagree": 1}}, "r²SCAN against r²SCAN+rVV10": {"on_each_member's_sign": {"agree": 3, "disagree": 0}, "on_each_pair's_order": {"agree": 3, "disagree": 0}, "mean_difference": -15.2, "mean_absolute_difference_as_percent_of_the_mean_size": 4.9, "mean_absolute_difference_in_changes_between_members_as_percent_of_their_mean_size": 19.1}, "PBEsol against r²SCAN+rVV10": {"on_each_member's_sign": {"agree": 3, "disagree": 0}, "on_each_pair's_order": {"agree": 3, "disagree": 0}, "mean_difference": -21.0, "mean_absolute_difference_as_percent_of_the_mean_size": 6.7, "mean_absolute_difference_in_changes_between_members_as_percent_of_their_mean_size": 17.1}, "HSE06 against r²SCAN+rVV10": {"on_each_member's_sign": {"agree": 3, "disagree": 0}, "on_each_pair's_order": {"agree": 2, "disagree": 1}, "mean_difference": -7.43, "mean_absolute_difference_as_percent_of_the_mean_size": 5.7, "mean_absolute_difference_in_changes_between_members_as_percent_of_their_mean_size": 64.3}, "LDA against r²SCAN+rVV10": {"on_each_member's_sign": {"agree": 2, "disagree": 0}, "on_each_pair's_order": {"agree": 1, "disagree": 0}, "mean_difference": 5.9, "mean_absolute_difference_as_percent_of_the_mean_size": 1.9, "mean_absolute_difference_in_changes_between_members_as_percent_of_their_mean_size": 8.3}}}, {"quantity": "the barrier on the lowest free path found, in meV per formula unit", "methods_and_checks": ["DFT, from structures that the learned potential PET-MAD proposed. Each semilocal functional has its own relaxations, and any other method is a single point on those of r²SCAN+rVV10. A film is a bulk cell, strained from its own composition's stress-free wurtzite phase. A barrier is its top over the starting state, so it leaves out the larger climb from any lower structure on the way. On a free path the rows of atoms needn't reverse in step, so its barrier depends on the cell's size. The main method is r²SCAN+rVV10. The other methods have only the saddle that is highest in the main one. Barriers have no measured values. The nearest checks against measurements follow, for r²SCAN+rVV10. The steepest slope of a uniform reversal's energy against its polarisation, in stress-free cells, against alloy films' coercive fields: 4.0 times as large on 9 values (mark 50%). This missed our marks. In clamped AlScN it's 6 times. Films switch by nuclei and moving walls. That slope's relative changes, against those of coercive fields: the changes are 39% off; 12 of 14 go the right way. This met our marks."], "members": [{"member": "Be", "note": "Its own record lists a doubt. On the free path HSE06 has only a point at the r²SCAN+rVV10 top, and is much lower there. Its own top may lie elsewhere on that path and be higher.", "r²SCAN+rVV10": 51.7, "r²SCAN": 43.1, "PBEsol": 44.0, "LDA": 55.0, "HSE06": 28.4}, {"member": "Ca", "r²SCAN+rVV10": 52.7, "r²SCAN": 48.2, "PBEsol": 48.1, "LDA": 54.5, "HSE06": 46.0}, {"member": "Cd", "r²SCAN+rVV10": 72.0, "r²SCAN": 65.1, "PBEsol": 62.3, "LDA": 71.3, "HSE06": 59.7}], "agreement": {"margin": 2.0, "all methods": {"on_each_member's_sign": {"agree": 3, "disagree": 0}, "on_each_pair's_order": {"agree": 2, "disagree": 0, "too_close_to_tell": 1}}, "r²SCAN against r²SCAN+rVV10": {"on_each_member's_sign": {"agree": 3, "disagree": 0}, "on_each_pair's_order": {"agree": 2, "disagree": 0, "too_close_to_tell": 1}, "mean_difference": -6.67, "mean_absolute_difference_as_percent_of_the_mean_size": 11.3, "mean_absolute_difference_in_changes_between_members_as_percent_of_their_mean_size": 20.2}, "PBEsol against r²SCAN+rVV10": {"on_each_member's_sign": {"agree": 3, "disagree": 0}, "on_each_pair's_order": {"agree": 2, "disagree": 0, "too_close_to_tell": 1}, "mean_difference": -7.33, "mean_absolute_difference_as_percent_of_the_mean_size": 12.5, "mean_absolute_difference_in_changes_between_members_as_percent_of_their_mean_size": 25.1}, "LDA against r²SCAN+rVV10": {"on_each_member's_sign": {"agree": 3, "disagree": 0}, "on_each_pair's_order": {"agree": 2, "disagree": 0, "too_close_to_tell": 1}, "mean_difference": 1.47, "mean_absolute_difference_as_percent_of_the_mean_size": 3.3, "mean_absolute_difference_in_changes_between_members_as_percent_of_their_mean_size": 19.7}, "HSE06 against r²SCAN+rVV10": {"on_each_member's_sign": {"agree": 3, "disagree": 0}, "on_each_pair's_order": {"agree": 2, "disagree": 0, "too_close_to_tell": 1}, "mean_difference": -14.1, "mean_absolute_difference_as_percent_of_the_mean_size": 24.0, "mean_absolute_difference_in_changes_between_members_as_percent_of_their_mean_size": 81.8}}}, {"quantity": "the polarisation that reverses by the layered hexagonal structure, in μC/cm²", "methods_and_checks": ["DFT, from structures that the learned potential PET-MAD proposed. Each semilocal functional has its own relaxations, and any other method is a single point on those of r²SCAN+rVV10. A film is a bulk cell, strained from its own composition's stress-free wurtzite phase. The nearest checks against measurements follow, for r²SCAN+rVV10. The polarisation, against the remanent one of AlScN, AlBN, AlYN, AlGdN, GaScN and ZnMgO films: 7% off on 15 values (mark 10%); the changes are 37% off; 6 of 6 go the right way. This met our marks."], "members": [{"member": "Be", "r²SCAN+rVV10": 104.5, "r²SCAN": 103.4, "PBEsol": 104.4, "LDA": 108.5}, {"member": "Ca", "r²SCAN+rVV10": 85.5, "r²SCAN": 85.2, "PBEsol": 86.5, "LDA": 88.8}, {"member": "Cd", "r²SCAN+rVV10": 93.2, "r²SCAN": 92.2, "PBEsol": 93.3, "LDA": 96.4}], "agreement": {"margin": 0.3, "all methods": {"on_each_member's_sign": {"agree": 3, "disagree": 0}, "on_each_pair's_order": {"agree": 3, "disagree": 0}}, "r²SCAN against r²SCAN+rVV10": {"on_each_member's_sign": {"agree": 3, "disagree": 0}, "on_each_pair's_order": {"agree": 3, "disagree": 0}, "mean_difference": -0.8, "mean_absolute_difference_as_percent_of_the_mean_size": 0.8, "mean_absolute_difference_in_changes_between_members_as_percent_of_their_mean_size": 4.2}, "PBEsol against r²SCAN+rVV10": {"on_each_member's_sign": {"agree": 3, "disagree": 0}, "on_each_pair's_order": {"agree": 3, "disagree": 0}, "mean_difference": 0.333, "mean_absolute_difference_as_percent_of_the_mean_size": 0.4, "mean_absolute_difference_in_changes_between_members_as_percent_of_their_mean_size": 5.8}, "LDA against r²SCAN+rVV10": {"on_each_member's_sign": {"agree": 3, "disagree": 0}, "on_each_pair's_order": {"agree": 3, "disagree": 0}, "mean_difference": 3.5, "mean_absolute_difference_as_percent_of_the_mean_size": 3.7, "mean_absolute_difference_in_changes_between_members_as_percent_of_their_mean_size": 4.2}}}]}